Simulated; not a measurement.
{"formula": "Ho4NiB14", "space_group": "P4/mnc", "property": "electric field gradients and quadrupole couplings", "method": {"name": "r²SCAN", "program": "our DFT code", "known_error": "In our tests on 74 crystals, 83 quadrupole couplings of various elements lay typically 10% from the measured ones, and within 25% four times in five, though small ones can be far off."}, "notes": ["The gradients are for atoms at rest. Vzz is the tensor's principal value of largest size. A coupling is the size of eQVzz/h, for the isotope's tabulated quadrupole moment Q (Stone, IAEA, INDC(NDS)-0833, 2021). A site's number counts its element's sites in the structure's order.", "The gradient at Ni is less sure than the known error says. In our repeats of gradients over 0.3 × 10²¹ V/m² that passed our other checks, our DFT code's and VASP's sizes differed by over a quarter at 17 of 48 sites of Ni and 12 of 44 of Ir, against 4% of all others.", "In our tests on five metals of lanthanides with 4f in the core, each relaxed in both codes, our DFT code's and VASP's gradients at atoms other than the lanthanide and Pt differed by up to a quarter, and small ones and their asymmetries by more.", "Any hyperfine field from the 4f moments of Ho is left out.", "The remaining notes are on the crystal's structure and ground state.", "Ho is calculated as trivalent, with its 4f electrons held in the core, so their moment and levels are left out. Its PAW file is pslibrary's, regenerated with an added f projector that was set by agreement with VASP."], "caution": "Some of these results are doubtful; see the notes after them.", "values": {"sites": {"Ho": {"Vzz_1e21_V_per_m2": null}, "Ni": {"Vzz_1e21_V_per_m2": 5.05, "asymmetry": 0.0, "isotope": "61Ni", "quadrupole_coupling_size_MHz": 19.8, "highest_NQR_line_MHz": 9.9}, "B1": {"Vzz_1e21_V_per_m2": -0.67, "asymmetry": 0.0, "Vzz_axis": "along c (towards a neighbouring B)", "isotope": "11B", "quadrupole_coupling_size_MHz": 0.656, "highest_NQR_line_MHz": 0.328}, "B2": {"Vzz_1e21_V_per_m2": 1.18, "asymmetry": 0.37, "Vzz_axis": "along c", "isotope": "11B", "quadrupole_coupling_size_MHz": 1.16, "highest_NQR_line_MHz": 0.593}, "B3": {"Vzz_1e21_V_per_m2": -0.74, "asymmetry": 0.14, "Vzz_axis": "at right angles to c (towards a neighbouring B)", "isotope": "11B", "quadrupole_coupling_size_MHz": 0.725, "highest_NQR_line_MHz": 0.364}}}, "structure": {"cell": {"a": 7.195, "c": 7.445}, "sites": [["Ho", "8h", 0.1938, 0.3313, 0], ["Ni", "2a", 0, 0, 0], ["B", "4e", 0, 0, 0.3887], ["B", "8g", 0.0892, 0.5892, 0.25], ["B", "16i", 0.0391, 0.8256, 0.2314]], "relaxed_in": "r²SCAN", "starting_structure": "a measured one from the Crystallography Open Database"}, "ground_state": {"method": "r²SCAN", "program": "our DFT code", "energy_above_hull_meV_per_atom": 0, "magnetic_order_without_4f_moments": "none"}, "notes_on_the_results": {"notes": ["In 10²¹ V/m², Vzz comes out as −11.4 (asymmetry 0.37) at Ho. That isn't given as a value, since the 4f electrons are frozen as a round shell, which leaves out their own gradient.", "By Löwdin's projections, B1's p orbital along the axis of Vzz holds 0.89 electrons, and the two across it 0.81 each on average; B2's p orbital along the axis of Vzz holds 0.80 electrons, and the two across it 0.89 each on average; B3's p orbital along the axis of Vzz holds 0.87 electrons, and the two across it 0.83 each on average. These counts move charge from anions to cations, so they compare only between sites with like neighbours, and to about 0.03 electron. In our tests an imbalance of under 0.2 electron followed the gradient poorly.", "At Ni, a coarser mesh of k-points may change the gradient by up to a quarter, or by 0.04 × 10²¹ V/m² where it is small."]}, "run_times": {"this_property": ["Our DFT code, r²SCAN single point with electric field gradients, 2 runs (38 atoms): 12 s (128 k-points) and 19 s (250 k-points) on 16 vCPUs (AMD EPYC).", "Our DFT code, r²SCAN single point (38 atoms, 250 k-points): 25 s on 16 vCPUs (AMD EPYC).", "Together these used 15 vCPU-minutes."]}}